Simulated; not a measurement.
{"formula": "HgGeS", "space_group": "P3m1", "property": "band gap", "method": {"name": "HSE06, without phonons or spin–orbit coupling, but for the values that name the coupling", "program": "dft", "known_error": "In our tests on 150 semiconductors to which it gave 1 to 4 eV, HSE06 missed the measured gap by 0.3 eV on average, and was up to about 1 eV too narrow in ionic ones."}, "notes": ["The change that spin–orbit coupling makes to the gap is from HSE06 made self-consistent with it.", "In our tests on 16 gaps under 4 eV, HSE06 with the coupling was 0.2 eV narrower than measured on average, and it can be 1 eV narrower in an ionic crystal."], "structure": {"cell": {"a": 3.438, "c": 7.331}, "sites": [["Hg", "1a", 0, 0, 0], ["Ge", "1b", "1/3", "2/3", 0.3986], ["S", "1c", "2/3", "1/3", 0.5833]], "relaxed_in": "r²SCAN+rVV10", "starting_structure": "a calculated one from the Alexandria database"}, "values": {"band_gap_eV": 1.03, "gap_type": "indirect", "valence_top_at": "K", "conduction_bottom_at": "M", "least_direct_gap_eV": 1.7, "least_direct_gap_at": "K", "band_gap_with_spin_orbit_eV": 0.94, "least_direct_gap_with_spin_orbit_eV": 1.64}, "ground_state": {"method": "r²SCAN+rVV10", "program": "dft", "energy_above_hull_meV_per_atom": 83, "band_gap_eV": 0.8, "band_gap_with_spin_orbit_eV": 0.71, "magnetic_order": "none"}, "run_times": {"this_property": ["HSE06 single point with band energies, 2 runs (3 atoms): 15 s (75 k-points, bands at 3 k-points) and 86 s (243 k-points, bands at 6 k-points) on 16 vCPUs.", "HSE06+SOC single point with band energies (3 atoms, 75 k-points, bands at 3 k-points): 38 s on 16 vCPUs (AMD EPYC).", "Together these used 37 vCPU-minutes."]}}